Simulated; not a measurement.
{"subject": "Segregation of N as an interstitial to the metastable form of the Σ5 (310)[001] symmetric tilt boundary of CuAl2 (θ phase)", "series": ["Guests as interstitials at the metastable form of the Σ5 (310)[001] symmetric tilt boundary of CuAl2 (θ phase), in which the guest changes", "N as an interstitial at the grain boundaries of CuAl2 (θ phase), in which the boundary changes"], "method": "Plane-wave PAW r²SCAN, at a cutoff of 510 eV, with no spin–orbit coupling, zero-point energy or entropy. The periodic cell has 168 sites and one guest for every 0.91 nm² of the boundary, 9.6 Å from its images. Its size is fixed, and its second boundary, whose atoms are held, is 13.4 Å away. The learned potential PET-MAD proposed forms at the boundary from 66 starts. r²SCAN relaxed 7 of those forms, mostly the likeliest to be lowest. The perfect crystal, in a cell of 96 sites, was searched likewise. Throughout, the perfect crystal included, the guest is an added atom. It may prefer another sort of site, which isn't compared here. A guest beside a vacancy wasn't tried, and a large one may lie lower there. Relaxations ran to 0.015 eV/Å, looser than the program's default, on 4 k-points with a Gaussian smearing of 0.25 eV. Each energy is a single point on 23 k-points, at a smearing of 0.15 eV, with a search for lower electronic states, extrapolated to no smearing. In those the program solves a few k-points and interpolates to the rest, which isn't its default, and the search's trials take a coarser mesh. The other cells' meshes are about as dense. The other methods are such single points on r²SCAN's lowest structures, scaled to their own volume of CuAl2: PBEsol (480 eV, lengths × 1.0011) and RPBE (480 eV, lengths × 1.0199). Neighbours are an element's atoms up to 1.25 times as far as its nearest. A Bader charge is left out where the program warned that the basins are ill-defined. A segregation energy is a form's energy less that of the guest's lowest form in the perfect crystal, so a negative one means that the boundary binds it. Whether the guest would dissolve or precipitate isn't tested.", "known_errors": "In our tests on 6 cases in conducting compounds, twice the area moved the lowest segregation energy by 0.03 eV on average (3% of the mean size, and at most 0.05 eV), and the change in the work of separation by 0.02 eV on average (2% of the mean size, and at most 0.03 eV). Harder searches on other potentials found a form over 0.05 eV lower, in the bulk or at the boundary, in 1 of 20 random cases, and on the faces in 1 of 20. The wider cells were of NiAl, RuAl and TiN, the searches were in those, ZrN and TaN, and neither had a silicide or an antisite. An added guest in a conducting compound has many forms. ", "lab_check": "Too few measurements could be compared to pass or fail our segregation energies in conducting compounds. Against the only one, a loosely measured free energy in NiAl, r²SCAN bound the guest too strongly, by 438% of the measured size.", "clean_boundary": {"method": "r²SCAN", "crystal": "θ phase", "sigma": 5, "disorientation_deg": 36.87, "energy_J_m2": 0.562, "excess_volume_A": 0.13, "work_of_separation_J_m2": 2.14, "roomiest_hole_radius_A": 2.15, "roomiest_hole_radius_in_the_bulk_A": 1.85, "repeat_in_coincidence_cells": 1, "found_by": "A search of 3,098 trials on interatomic potentials, ranked by the learned PET-MAD, varied the grains' slide, the boundary's number of atoms and its repeat, at the crystal's composition. r²SCAN relaxed the lowest candidates, and this is the lowest of those that ended soundly, or the simplest that ties with it. "}, "doubts": ["Some of these results are doubtful; see the notes after them."], "in_the_perfect_crystal": [{"form": "interstitial", "r²SCAN": {"nearest_site_of_the_clean_cell_A": 1.8, "guest_to_neighbours_A": {"Al": [1.89, 1.89, 1.89, 1.89]}, "guest_Voronoi_volume_A3": 10.2, "largest_move_of_the_host_A": 0.15}}], "at_the_boundary": [{"form": "interstitial, on the plane", "such_places_per_nm2": 4.39, "r²SCAN": {"nearest_site_of_the_clean_cell_A": 1.74, "guest_to_neighbours_A": {"Al": [1.88, 1.89, 1.91, 1.92]}, "guest_Voronoi_volume_A3": 11.4, "largest_move_of_the_host_A": 0.27, "segregation_energy_eV": -0.52}}, {"form": "interstitial, 0.8 Å from the plane", "such_places_per_nm2": 4.39, "r²SCAN": {"nearest_site_of_the_clean_cell_A": 1.62, "guest_to_neighbours_A": {"Al": [1.88, 1.9, 1.91, 1.97]}, "guest_Voronoi_volume_A3": 11.2, "largest_move_of_the_host_A": 0.32, "segregation_energy_eV": -0.14}}, {"form": "interstitial, 3.6 Å from the plane", "such_places_per_nm2": 4.39, "r²SCAN": {"nearest_site_of_the_clean_cell_A": 1.72, "guest_to_neighbours_A": {"Al": [1.86, 1.88, 1.89, 1.9]}, "guest_Voronoi_volume_A3": 10.2, "largest_move_of_the_host_A": 0.38, "segregation_energy_eV": -0.09}}, {"form": "interstitial, 4.1 Å from the plane", "such_places_per_nm2": 4.39, "r²SCAN": {"nearest_site_of_the_clean_cell_A": 1.78, "guest_to_neighbours_A": {"Al": [1.88, 1.88, 1.89, 1.89]}, "guest_Voronoi_volume_A3": 10.2, "largest_move_of_the_host_A": 0.19, "segregation_energy_eV": 0.01}}, {"form": "interstitial, 1.9 Å from the plane", "such_places_per_nm2": 4.39, "r²SCAN": {"nearest_site_of_the_clean_cell_A": 1.52, "guest_to_neighbours_A": {"Al": [1.92, 1.94, 1.96, 2.02, 2.1]}, "guest_Voronoi_volume_A3": 9.9, "largest_move_of_the_host_A": 0.96, "segregation_energy_eV": 0.23}}], "lowest_form": {"segregation_energy_eV": {"r²SCAN": -0.52, "PBEsol": -0.41, "RPBE": -0.41}, "agreement": "The methods agree on the sign. In r²SCAN, PBEsol and RPBE the boundary binds the guest. They span 0.11 eV, or 21% of the largest."}, "cohesion": {"method": "The cell is parted at the weakest cut that was found for the clean boundary (others may be as weak) by 13 Å of vacuum, with a dipole correction, and relaxed. The change in the work of separation is the guest's energy on the faces less that in its lowest form at the boundary (Rice and Wang's measure), so a positive one strengthens it and a negative one embrittles it. This is ideal brittle parting, with no plasticity, and it matters only as far as the guest gathers there. r²SCAN relaxed 4 of the potential's forms on the faces.", "lab_check": "Too few measurements could be compared to pass or fail our changes to cohesion in conducting compounds. r²SCAN had the right sign for 0 of 2 guests that mechanical tests find to strengthen NiAl's boundaries, or for 2 of 2 with the guest left where the cut finds it. No other compound was checked.", "with_the_guest_in_its_lowest_form_on_or_just_under_either_face": {"form": "added, 0.7 Å beneath the outermost plane of a face that ends in Al and Cu, though open to the vacuum", "r²SCAN": {"guest_to_neighbours_A": {"Al": [1.87, 1.88, 1.93, 1.96]}, "largest_move_of_the_host_A": 1.72, "guest_Bader_charge_e": -2.55, "change_in_work_function_eV": -0.02, "segregation_energy_eV": -0.51}, "change_in_work_of_separation_eV_per_guest": {"r²SCAN": 0.01, "PBEsol": -0.07, "RPBE": 0.0}, "at_this_coverage": {"r²SCAN": {"J_m2": 0.0, "percent_of_the_clean_work": 0.1}}, "agreement": "In PBEsol it lowers the work of separation of the boundary. In r²SCAN and RPBE the value is within 0.05 eV of zero. They span 0.08 eV, or 114% of the largest."}, "with_the_guest_left_where_that_cut_finds_it": {"form": "added, 0.6 Å beyond the outermost plane of a face that ends in Al and Cu", "r²SCAN": {"guest_to_neighbours_A": {"Al": [1.83, 1.83, 1.85]}, "largest_move_of_the_host_A": 0.41, "guest_Bader_charge_e": -2.41, "change_in_work_function_eV": 0.09, "segregation_energy_eV": 0.46}, "change_in_work_of_separation_eV_per_guest": {"r²SCAN": 0.98, "PBEsol": 0.72, "RPBE": 0.69}, "at_this_coverage": {"r²SCAN": {"J_m2": 0.17, "percent_of_the_clean_work": 8.1}}, "agreement": "The methods agree on the sign. In r²SCAN, PBEsol and RPBE it raises the work of this parting, which isn't the easiest. They span 0.29 eV, or 30% of the largest."}}, "structure": {"about": "The lowest form at the boundary, relaxed in r²SCAN, in Å, from the guest outwards. The boundary is normal to z.", "cell": [[9.599, 0.0, 0.0], [-2.4, 9.489, 0.0], [0.0, 0.0, 26.826]], "atoms": "N 0.00 0.00 0.00; Al -1.21 0.21 -1.42; Al 1.16 1.44 -0.41; Al 0.97 -1.49 0.68; Al -1.17 0.42 1.47; Cu -0.07 2.72 1.47; Cu -0.07 -1.16 3.10; Al 1.17 -0.02 -3.16; Al 1.16 1.12 3.02; Cu -0.05 2.15 -2.67; Al -1.29 -2.84 1.55; Cu -0.05 -3.44 -0.77; Al -1.29 -2.11 -2.52; Cu -2.42 2.58 1.37; Al 3.56 0.37 -1.28; Cu 2.36 2.64 1.40; Al -3.61 1.21 -0.36; Al 3.54 0.39 1.40; Al -1.24 3.52 -0.95; Cu 2.32 -1.11 3.00; Al -3.65 -1.44 0.68; Cu -2.45 -1.13 3.01; Cu 2.29 -3.32 -0.75; Cu 2.35 2.14 -2.62; Cu -2.44 2.10 -2.62; Cu -2.49 -3.36 -0.73; Al 1.13 4.31 0.19; Al -1.29 0.62 -4.36; Al 1.16 -3.28 -3.04; Al 3.51 -2.68 1.43; Al -3.65 -0.14 -2.95; Al 3.53 -1.95 -2.45; Al 1.11 -4.50 1.31; Al -1.25 2.91 3.64; Al -3.67 1.08 2.95; Al -1.25 0.45 4.70; Cu -0.06 -1.65 -4.64; Al 1.14 -3.29 3.59; Al 3.52 3.65 -1.04; Al 1.12 4.46 -2.52; Al 1.15 4.39 2.94; Cu 2.34 -1.64 -4.63; Cu -2.48 -1.64 -4.64; Al 1.15 -0.86 5.35; Al -3.67 4.20 0.14; Al 1.15 2.45 -4.91; Al -1.26 -2.65 4.79; Al 3.59 0.64 -4.34; Cu -4.88 2.60 1.39; Cu 4.74 -1.14 3.02; Al -3.69 -3.30 -3.03; Al -1.25 3.78 -4.23; Al 3.54 2.92 3.61; Cu 4.76 -3.34 -0.75; Cu -4.83 2.14 -2.59; Al 3.55 0.45 4.69; Al -3.65 -4.53 1.31; Al 1.15 2.36 5.39; Al -3.65 -3.28 3.58; Al 1.14 0.02 -6.12; Al -3.63 4.43 -2.54; Al -3.64 4.26 2.94; Al -1.27 -3.85 -4.91; Al 3.54 -2.62 4.75; Al -3.65 -0.85 5.33; Al -3.65 2.43 -4.88; Al 3.55 3.77 -4.22; Cu 4.74 -1.63 -4.62; Cu -0.05 4.59 5.12; Al -3.65 2.33 5.36; Cu -0.04 0.77 6.97; Al -1.26 1.85 -6.74; Al -1.26 -1.41 -6.85; Al 1.14 -3.19 -6.26; Al -3.66 0.03 -6.11; Al 3.54 -3.84 -4.90; Cu 2.35 4.60 5.12; Cu -2.45 4.57 5.12; Cu 2.36 0.77 6.96; Cu -2.44 0.76 6.95; Al -1.23 -1.47 7.20; Al 1.16 -3.25 6.61; Al -1.25 3.00 6.73; Cu -0.05 4.07 -6.49; Al 3.55 1.84 -6.72; Al 3.54 -1.40 -6.84; Al -3.66 -3.19 -6.25; Cu 2.35 4.07 -6.48; Cu -2.45 4.07 -6.48; Al 3.57 -1.47 7.18; Al 3.56 3.00 6.72; Al -3.64 -3.24 6.60; Cu -0.05 0.26 -8.32; Cu -4.85 4.58 5.11; Cu -4.84 0.77 6.96; Al 1.15 2.51 -8.08; Al 1.17 -0.82 8.52; Cu 2.35 0.26 -8.33; Cu -2.45 0.26 -8.33; Al -1.24 -4.67 7.33; Al 1.17 2.41 8.54; Al 1.16 -2.01 -8.67; Al -1.24 -3.80 -8.10; Cu -4.85 4.07 -6.48; Al -3.65 2.51 -8.08; Al -3.64 -0.82 8.53; Cu -0.04 -3.03 8.83; Al -1.23 1.06 9.21; Al 3.56 -4.67 7.34; Al -3.63 2.40 8.54; Al -3.64 -2.01 -8.66; Cu 2.38 -3.02 8.82; Al 3.56 -3.80 -8.10; Cu -2.43 -3.02 8.82; Cu -4.85 0.26 -8.33; Al -1.25 4.39 -8.75; Al 3.57 1.06 9.21; Al -1.24 -1.36 -9.85; Al -1.24 1.94 -9.82; Al -1.23 4.22 9.11; Al 3.56 4.38 -8.74; Cu 4.76 -3.02 8.82; Al -1.23 -1.37 10.40; Al 3.56 -1.36 -9.85; Al 1.16 0.53 -10.50; Al 3.56 1.94 -9.82; Al 3.57 4.22 9.10; Al 1.17 0.39 10.88; Cu -0.03 -3.50 -10.41; Al 3.57 -1.37 10.39; Al -3.64 0.53 -10.50; Cu -0.02 2.70 10.81; Al 1.17 3.77 -10.48; Cu 2.37 -3.51 -10.40; Cu -2.43 -3.51 -10.40; Al 1.17 -2.66 10.98; Cu 2.37 2.71 10.80; Cu -2.43 2.70 10.81; Al -3.63 0.39 10.88; Al -1.23 -4.52 10.51; Al -3.63 3.77 -10.48; Al -3.63 -2.66 10.98; Cu 4.77 -3.50 -10.40; Al 3.57 -4.52 10.50; Cu -4.82 2.70 10.81; Al 1.17 -1.89 -11.95; Al -1.23 -0.12 -12.12; Cu -0.05 2.22 -12.04; Cu 2.39 2.22 -12.04; Cu -2.41 2.22 -12.04; Al -1.23 1.23 12.40; Al -3.63 -1.89 -11.95; Al 3.57 -0.12 -12.12; Cu -0.05 -1.29 12.66; Al -1.23 4.46 -12.01; Cu 2.40 -1.29 12.66; Cu -2.40 -1.29 12.66; Al 3.57 1.23 12.40; Al -1.23 4.50 12.12; Cu -4.85 2.22 -12.04; Al -1.23 -3.21 -12.77; Al 3.57 4.46 -12.01; Al 1.17 0.60 -13.27; Al 3.57 4.50 12.12; Cu 4.75 -1.29 12.66; Al 1.17 3.60 13.05; Al 3.57 -3.21 -12.77; Al -3.63 0.60 -13.27; Al -3.63 3.60 13.05"}, "notes_on_the_results": {"doubts": ["Some forms at the boundary were set aside, since their host stayed below the clean cell's energy without the guest. So that cell isn't its own lowest form."]}, "run_times": ["relaxations with the learned potential PET-MAD, which propose the guest's sites, 3 runs (96 to 168 atoms): 116 to 736 s each on 16 vCPUs (AMD EPYC).", "r²SCAN relaxation, 14 runs (96 to 169 atoms): 94 to 792 s each on 8 vCPUs (AMD EPYC, Intel Xeon).", "r²SCAN single point, with a search for lower electronic states, in the DFT code, 2 runs (96 to 97 atoms): 359 to 443 s each on 8 vCPUs (AMD EPYC).", "PBEsol stresses of the perfect crystal, for its lattice, in the DFT code (6 atoms): 51 s on 16 vCPUs (AMD EPYC).", "PBEsol single point, with a search for lower electronic states, in the DFT code, 2 runs (96 to 97 atoms): 176 to 186 s each on 8 vCPUs (AMD EPYC, Intel Xeon).", "RPBE stresses of the perfect crystal, for its lattice, in the DFT code (6 atoms): 49 s on 16 vCPUs (AMD EPYC).", "RPBE single point, with a search for lower electronic states, in the DFT code, 2 runs (96 to 97 atoms): 215 to 235 s each on 8 vCPUs (AMD EPYC).", "r²SCAN single point, with a search for lower electronic states, in the DFT code, 5 runs (168 to 169 atoms): 32 to 60 s each on one H200.", "r²SCAN single point, with a search for lower electronic states, in the DFT code, 5 runs (169 atoms): 832 to 1,001 s each on 16 vCPUs (AMD EPYC, Intel Xeon).", "PBEsol single point, with a search for lower electronic states, in the DFT code, 5 runs (168 to 169 atoms): 20 to 33 s each on one H200.", "RPBE single point, with a search for lower electronic states, in the DFT code, 5 runs (168 to 169 atoms): 27 to 37 s each on one H200.", "r²SCAN relaxation (168 atoms): 185 s on 16 vCPUs (AMD EPYC).", "r²SCAN relaxation, 7 runs (168 to 169 atoms): 15 to 21 s each on one H200.", "PBEsol single point, with a search for lower electronic states, in the DFT code, in which at least one calculation stopped for want of memory, 2 runs (169 atoms): 519 to 524 s each on 16 vCPUs (AMD EPYC).", "RPBE single point, with a search for lower electronic states, in the DFT code, in which at least one calculation stopped for want of memory, 2 runs (169 atoms): 508 to 815 s each on 16 vCPUs (AMD EPYC, Intel Xeon)."]}